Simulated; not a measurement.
{"formula": "K2PdC2", "space_group": "P-3m1", "property": "electronic permittivity and Born charges", "method": {"name": "HSE06 perturbation theory, with the ions held, on the structure from r²SCAN", "program": "dft", "known_error": "In our tests of HSE06 on 19 crystals without moments, the electronic permittivity was typically 2% from the measured one, and at worst 35% too low."}, "notes": ["The indices and the reflectance, at normal incidence, hold well below the gap and above the vibrations, and the polarisability is by Clausius and Mossotti's relation. A single permittivity is a mean over directions, and the single index and the reflectance follow from the mean electronic permittivity. The principal indices are listed lowest first, and the birefringence is their spread.", "Tensors have x along a and y in the plane of a and b, and a Born tensor is that of the atom at its site's listed position, with a row for each direction of the field.", "The structure's stability wasn't tested in HSE06.", "The remaining notes are on the crystal's structure and ground state.", "In an intermetallic compound, boride, carbide or silicide of a transition metal, the gap in r²SCAN can be too wide as well as too narrow."], "structure": {"cell": {"a": 5.113, "c": 5.26}, "sites": [["K", "2d", "1/3", "2/3", 0.2826], ["Pd", "1a", 0, 0, 0], ["C", "2c", 0, 0, 0.38]], "relaxed_in": "r²SCAN", "starting_structure": "a calculated one from the Materials Project"}, "values": {"electronic_permittivity": 4.27, "refractive_index": 2.07, "principal_refractive_indices": [1.812, 1.812, 2.5], "birefringence": 0.688, "reflectance_below_the_gap": 0.121, "electronic_polarisability_Å3_per_formula_unit": 14.8, "electronic_permittivity_tensor": [[3.28, 0, 0], [0, 3.28, 0], [0, 0, 6.25]], "born_charges_e": [{"site": "K", "mean": 1.1, "tensor": [[1.17, 0, 0], [0, 1.17, 0], [0, 0, 0.97]]}, {"site": "Pd", "mean": -1.35, "tensor": [[-0.89, 0, 0], [0, -0.89, 0], [0, 0, -2.29]]}, {"site": "C", "mean": -0.43, "tensor": [[-0.72, 0, 0], [0, -0.72, 0], [0, 0, 0.17]]}]}, "ground_state": {"method": "r²SCAN", "program": "dft", "energy_above_hull_meV_per_atom": 0, "magnetic_order": "none"}, "run_times": {"this_property": ["HSE06 single point (5 atoms, 48 k-points): 8 s on 16 vCPUs (AMD EPYC).", "HSE06 DFPT permittivity and Born charges with their ground state (5 atoms, 48 k-points, 1,280-point k-mesh for the field's response in a reduced basis, 1,440-point k-mesh for the sum of the electric susceptibility, 3×3×3 k-mesh for the exact exchange in that response): 6.7 min on 32 vCPUs (AMD EPYC).", "Together these used 3.6 vCPU-hours."]}}